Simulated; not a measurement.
{"formula": "Sc5Ag", "space_group": "Cm", "property": "Bader charges", "method": {"name": "r²SCAN, with Bader's analysis of the density", "program": "our DFT code", "known_error": "In our tests on over 100 crystals, our DFT code's and VASP's mean charges of an element differed by 0.01 e in the median, and by about 0.3 e at most, in perchlorates, where our DFT code's match a calculation with all the electrons."}, "notes": ["A Bader charge is not an oxidation state: in a salt it's usually smaller, and in an alloy it also counts how the atoms share the space.", "Our own script averages the atoms' charges, and gives any maximum of the density on a bond between two like atoms of a non-metal or metalloid to those atoms.", "Electrons between the atoms, as in an electride, count as an atom's unless the density has a maximum there."], "caution": "Some of these results are doubtful; see the notes after them.", "values": {"mean_charges_e": {"Sc": null, "Ag": -2.19}, "mean_basin_volumes_Å3": {"Sc": 19.9, "Ag": 33.5}, "electrons_outside_the_atoms_per_formula_unit": null}, "structure": {"cell": {"a": 11.297, "b": 3.451, "c": 7.673, "beta": 111.21}, "sites": [["Sc", "2a", 0, 0, 0], ["Sc", "2a", -0.0232, 0, 0.5446], ["Sc", "2a", 0.2923, 0, 0.7092], ["Sc", "2a", 0.319, 0, 0.1693], ["Sc", "2a", 0.6422, 0, 0.3507], ["Ag", "2a", 0.6463, 0, 0.8566]], "relaxed_in": "r²SCAN", "starting_structure": "a calculated one from the Alexandria database"}, "ground_state": {"method": "r²SCAN", "program": "our DFT code", "energy_above_hull_meV_per_atom": 62, "magnetic_order": "antiferromagnetic"}, "notes_on_the_results": {"notes": ["The density has maxima away from the nuclei, whose 0.81 electrons per formula unit belong to no atom.", "Some are so faint that a small change of the density could remove them. Sc has +0.60 e with them and about +0.44 without, so its charge is not settled.", "The basins leave out 5% of the cell, where the density is under 0.001 electrons per bohr³ or belongs to no atom.", "The remaining notes are on the crystal's structure and ground state.", "The crystal's relaxation moved far from the starting structure.", "Another structure of this formula, one from Alexandria in space group P4/mmm, lies 11 meV per atom below the crystal.", "DFT often gives a metal weak moments that the real one lacks, so this one's may not be real."]}, "run_times": {"this_property": ["Our DFT code, r²SCAN single point with Bader charges (12 atoms, 432 k-points, spin-polarised): 6.3 min on 16 vCPUs (Intel Xeon)."]}}